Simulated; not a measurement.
{"formula": "Bi2(SO4)(TeO3)2", "space_group": "C2/c", "property": "electronic permittivity and Born charges", "method": {"name": "HSE06 perturbation theory, with the ions held, on the structure from r²SCAN", "program": "dft", "known_error": "In our tests of HSE06 on 19 crystals without moments, the electronic permittivity was typically 2% from the measured one, and at worst 35% too low."}, "notes": ["Those differ slightly, which adds to the error of any difference between the runs, and can by itself fail a check.", "The indices and the reflectance, at normal incidence, hold well below the gap and above the vibrations, and the polarisability is by Clausius and Mossotti's relation. A single permittivity is a mean over directions, and the single index and the reflectance follow from the mean electronic permittivity. The principal indices are listed lowest first, and the birefringence is their spread.", "Tensors have x along a and y in the plane of a and b, and a Born tensor is that of the atom at its site's listed position, with a row for each direction of the field. An element's sites are numbered in the structure's order.", "The structure's stability wasn't tested in HSE06.", "The values leave out spin–orbit coupling.", "The remaining notes are on the crystal's structure and ground state.", "With spin–orbit coupling a gap in r²SCAN is usually too narrow, so it needn't be nearer the real one than the gap without."], "caution": "Some of these results are doubtful; see the notes after them.", "values": {"electronic_permittivity": 4.0, "refractive_index": 2.0, "principal_refractive_indices": [1.93, 1.983, 2.086], "birefringence": 0.156, "reflectance_below_the_gap": 0.111, "electronic_polarisability_Å3_per_formula_unit": 26.8, "electronic_permittivity_tensor": [[3.74, 0, -0.09], [0, 3.93, 0], [-0.09, 0, 4.34]], "born_charges_e": [{"site": "Bi", "mean": 4.57, "tensor": [[4.49, 0.12, -0.13], [-0.14, 4.42, -0.28], [-0.23, 0.53, 4.81]]}, {"site": "Te", "mean": 3.8, "tensor": [[2.94, -0.14, -0.51], [0.24, 3.71, 0.33], [-0.19, 0.18, 4.76]]}, {"site": "S", "mean": 4.21, "tensor": [[4.1, 0, 1.37], [0, 3.99, 0], [0.26, 0, 4.55]]}, {"site": "O1", "mean": -1.95, "tensor": [[-1.58, 0.16, -0.43], [0.25, -1.76, -0.72], [-0.19, -0.79, -2.49]]}, {"site": "O2", "mean": -1.99, "tensor": [[-2.59, -1.1, -0.32], [-1.05, -1.77, 0.11], [-0.16, 0.01, -1.62]]}, {"site": "O3", "mean": -2.39, "tensor": [[-1.88, 0.6, 0.95], [0.78, -1.94, -0.66], [1.48, -0.71, -3.35]]}, {"site": "O4", "mean": -1.94, "tensor": [[-1.4, -0.03, -0.75], [0.57, -1.67, 0.73], [-1.35, 0.35, -2.74]]}, {"site": "O5", "mean": -2.21, "tensor": [[-2.03, -0.03, 0.51], [0.92, -2.98, 0.58], [0.52, 0.74, -1.63]]}]}, "structure": {"cell": {"a": 15.829, "b": 7.563, "c": 8.117, "beta": 112.79}, "sites": [["Bi", "8f", 0.1814, 0.1479, 0.1436], ["Te", "8f", 0.1139, 0.4263, 0.4647], ["S", "4e", 0, 0.8979, 0.25], ["O", "8f", 0.0128, 0.214, 0.9083], ["O", "8f", 0.0833, 0.0093, 0.2988], ["O", "8f", 0.1244, 0.3703, 0.2461], ["O", "8f", 0.1957, 0.2665, 0.6218], ["O", "8f", 0.2013, 0.3879, 0.0056]], "relaxed_in": "r²SCAN", "starting_structure": "a calculated one from the Materials Cloud three-dimensional crystals database, as copied in the data set Massive Atomic Diversity"}, "ground_state": {"method": "r²SCAN", "program": "dft", "energy_above_hull_meV_per_atom": 0, "magnetic_order": "none"}, "notes_on_the_results": {"notes": ["The field's k-mesh was a little too coarse. So HSE06's response is corrected by two thirds of the change that r²SCAN shows from that mesh to a converged one, since HSE06's electronic permittivity changed by about that share in our tests. Uncorrected, the mean electronic permittivity is 3.95.", "The remaining notes are on the crystal's structure and ground state.", "Without spin–orbit coupling, a wide gap in r²SCAN of an oxide of Bi is typically within about 10% of the measured edge of absorption."]}, "run_times": {"this_property": ["HSE06 single point (30 atoms, 6 k-points): 22 s on 16 vCPUs (AMD EPYC).", "HSE06 DFPT permittivity and Born charges with their ground state (30 atoms, 6 k-points): 13 min on 16 vCPUs (AMD EPYC).", "r²SCAN DFPT permittivity and Born charges with their ground state (30 atoms, 6 k-points): 72 s on 16 vCPUs (AMD EPYC).", "r²SCAN DFPT permittivity and Born charges with their ground state (30 atoms, 3×3×3 k-mesh, further k-points of its own for the field's response): 28 s on 16 vCPUs (AMD EPYC).", "Together these used 4.1 vCPU-hours."]}}